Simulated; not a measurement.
{"series": "the Si 2p line of Si that is bonded to four O at an interface, from that of the Si there, by the stack", "what_changes": "the stack, and the atom's own place and strain", "about": "These values are gathered from the members' own records, and the series may have further members that aren't given here. A pair of members is compared in the methods that have both. The methods disagree on it if two put it in opposite orders, each by more than any stated margin, and it's otherwise too close to tell if one is within that margin. Signs are counted likewise. A percentage is null where the mean size is within the margin. Agreement between methods doesn't show that they're right.", "quantities": [{"quantity": "its shift, in eV", "methods_and_checks": ["XPS binding energies by ΔSCF in VASP 6.6.1, with plane waves to 420 eV and PAW potentials, in the screened hybrid HSE06, the meta-GGA r²SCAN and the GGA PBEsol, each self-consistent. A binding energy is the total energy with one core electron taken from one atom, less the ground state's, with the atoms held. The valence electrons relax about the hole. The hole is spherical and has no spin, and the other core electrons are frozen, so there are no multiplets, spin–orbit splittings, satellites or widths. The structures were relaxed beforehand in our DFT code's HSE06. The runs have the one k-point (¼, ¼, ¼). The electron leaves the cell, and the hole's periodic images are removed by this study's own solution of Komsa and Pasquarello's model, with the layers' calculated optical permittivities. That leaves a lone hole at its nearest interface, with the thick layer on each side going on for ever, and with any layer of under 8.5 Å between them as it is. No layer has free carriers. Each binding energy is calculated as a difference from the same line in a gas, and put on an absolute scale by the measured Si 2p at 107.3 eV in SiH₄ (as given in Ozaki, arXiv:1607.05544, 2016). A shift uses no measured value. The valence edge of Si is its bulk's, at the layer's middle in the clean stack, in each functional's own bands, and a crystal's includes spin–orbit coupling. Its distance from this cell's last filled level is our DFT code's, with r²SCAN's for PBEsol. A measurement from the Fermi level is higher by that level's height over the edge. Against measurements, this study's HSE06 values (r²SCAN's at metals) were off on average by 0.32 eV (28.4%) in 55 shifts of atoms at interfaces or defects (with the right sign in 50 of the 51 of 0.3 eV or more), 0.33 eV (12.1%) in 16 shifts between layers (with the right sign in 16 of the 16 of 0.3 eV or more) and 0.42 eV (42% of a typical shift of 1 eV) in 38 lines counted from another element's or from a metal's Fermi level. Our marks are 25% with nine right signs in ten for each of the first two groups, and 0.5 eV for the third. By those, the first misses. Without GeO₂'s values, whose miss led us to change Ge's PAW file, the first group was 0.29 eV (26.6%) off, and the first misses. 49 more measured values have no calculated one. A measured peak's assignment to a bonding is itself often inferred, and some were measured on another shell, as Ga's and Ge's 3d. Of the shifts in the first two groups, Si's 36 were 0.20 eV (10.8%) off. As a test of the frozen core, HSE06's shifts between gas molecules were set against all-electron ΔSCF in PySCF: Si 2p was, on average over 5 shifts, 0.26 eV (12%) too large. Each value is one atom's, in one small model, and atoms of one bonding differ by a few tenths of an eV in a glass. The core is frozen but for the hole."], "members": [{"member": "Si123 in a stack of SiO₂ on Si(001) (model 3), 1.1 Å into the amorphous SiO₂ from interface 1", "note": "The disorder of so small a cell leaves a built-in field of about 0.5 V/nm in the film, in HSE06, which shifts its levels with depth.", "HSE06": 3.57, "r²SCAN": 3.69, "PBEsol": 3.29}, {"member": "Si123 in a stack of SiO₂ on squeezed Si(001), 1.1 Å into the amorphous SiO₂ from interface 1", "note": "The disorder of so small a cell leaves a built-in field of about 0.5 V/nm in the film, in HSE06, which shifts its levels with depth.", "HSE06": 3.56, "r²SCAN": 3.68, "PBEsol": 3.29}, {"member": "Si131 in a stack of HfO₂/SiO₂ on Si(001) (model 2), 2.3 Å into the amorphous SiO₂ from interface 2", "note": "The disorder of so small a cell leaves a built-in field of about 0.6 V/nm in the film, in HSE06, which shifts its levels with depth.", "HSE06": 4.0, "r²SCAN": 4.07, "PBEsol": 3.66}, {"member": "Si131 in a stack of SiO₂ on stretched Si(001), 1.1 Å into the amorphous SiO₂ from interface 1", "note": "The disorder of so small a cell leaves a built-in field of about 0.5 V/nm in the film, in HSE06, which shifts its levels with depth.", "HSE06": 3.76, "r²SCAN": 3.86, "PBEsol": 3.46}, {"member": "Si136 in a stack of HfO₂/nitrided SiO₂ on Si(001), 2.4 Å into the amorphous SiO₂ from interface 3", "HSE06": 3.4, "r²SCAN": 3.5, "PBEsol": 3.15}, {"member": "Si143 in a stack of Al₂O₃/SiO₂ on Si(001), 2.4 Å into the amorphous SiO₂ from interface 1", "HSE06": 4.11, "r²SCAN": 4.19, "PBEsol": 3.78}, {"member": "Si146 in a stack of Al-doped HfO₂/SiO₂ on Si(001), 1.4 Å into the amorphous SiO₂ from interface 4", "HSE06": 3.45, "r²SCAN": 3.55, "PBEsol": 3.17}, {"member": "Si146 in a stack of nitrided SiO₂ on Si(110), 1.4 Å into the amorphous SiO₂ from interface 2", "HSE06": 3.73, "r²SCAN": 3.85, "PBEsol": 3.44}, {"member": "Si153 in a stack of SiO₂ on Si(001), 1.6 Å into the amorphous SiO₂ from interface 1", "HSE06": 3.7, "r²SCAN": 3.8, "PBEsol": 3.41}, {"member": "Si155 in a stack of HfO₂/SiO₂ on Si(001) (model 2), 2.2 Å into the amorphous SiO₂ from interface 4", "note": "The disorder of so small a cell leaves a built-in field of about 0.6 V/nm in the film, in HSE06, which shifts its levels with depth.", "HSE06": 3.66, "r²SCAN": 3.77, "PBEsol": 3.4}, {"member": "Si162 in a stack of La-doped HfO₂/SiO₂ on Si(001), 1.2 Å into the amorphous SiO₂ from interface 3", "HSE06": 3.72, "r²SCAN": 3.81, "PBEsol": 3.44}, {"member": "Si163 in a stack of SiO₂ on Si(001) (model 4), 1.9 Å into the amorphous SiO₂ from interface 2", "HSE06": 3.62, "r²SCAN": 3.74, "PBEsol": 3.34}, {"member": "Si164 in a stack of nitrided SiO₂ on Si(110), 2.4 Å into the amorphous SiO₂ from interface 1", "HSE06": 3.46, "r²SCAN": 3.59, "PBEsol": 3.21}, {"member": "Si170 in a stack of La-doped HfO₂/SiO₂ on Si(001), 2.2 Å into the amorphous SiO₂ from interface 4", "HSE06": 3.26, "r²SCAN": 3.35, "PBEsol": 2.99}, {"member": "Si170 in a stack of SiO₂ on Si(111), 1.7 Å into the amorphous SiO₂ from interface 2", "HSE06": 3.32, "r²SCAN": 3.43, "PBEsol": 3.06}, {"member": "Si173 in a stack of SiO₂ on Si(001), 2.0 Å into the amorphous SiO₂ from interface 2", "HSE06": 4.25, "r²SCAN": 4.35, "PBEsol": 3.92}, {"member": "Si173 in a stack of SiO₂ on Si(111) (model 2), 1.4 Å into the amorphous SiO₂ from interface 1", "HSE06": 3.47, "r²SCAN": 3.59, "PBEsol": 3.2}, {"member": "Si179 in a stack of Al₂O₃/SiO₂ on Si(001), 2.4 Å into the amorphous SiO₂ from interface 4", "HSE06": 4.08, "r²SCAN": 4.17, "PBEsol": 3.77}, {"member": "Si182 in a stack of HfO₂/SiO₂ on Si(001) (model 2), 2.1 Å into the amorphous SiO₂ from interface 3", "note": "The disorder of so small a cell leaves a built-in field of about 0.6 V/nm in the film, in HSE06, which shifts its levels with depth.", "HSE06": 3.14, "r²SCAN": 3.26, "PBEsol": 2.92}, {"member": "Si183 in a stack of Al-doped HfO₂/SiO₂ on Si(001), 1.4 Å into the amorphous SiO₂ from interface 3", "HSE06": 4.49, "r²SCAN": 4.56, "PBEsol": 4.13}, {"member": "Si187 in a stack of La-doped HfO₂/SiO₂ on Si(001), 1.7 Å into the amorphous SiO₂ from interface 3", "HSE06": 4.1, "r²SCAN": 4.19, "PBEsol": 3.81}, {"member": "Si192 in a stack of HfO₂/SiO₂ on Si(110), 2.4 Å into the amorphous SiO₂ from interface 4", "HSE06": 3.2, "r²SCAN": 3.32, "PBEsol": 2.96}, {"member": "Si202 in a stack of La-doped HfO₂/SiO₂ on Si(001), 2.4 Å into the amorphous SiO₂ from interface 1", "HSE06": 4.11, "r²SCAN": 4.2, "PBEsol": 3.79}, {"member": "Si212 in a stack of HfO₂/SiO₂ on Si(110), 2.4 Å into the amorphous SiO₂ from interface 1", "HSE06": 3.65, "r²SCAN": 3.75, "PBEsol": 3.34}, {"member": "Si212 in a stack of HfO₂/nitrided SiO₂ on Si(001), 1.9 Å into the amorphous SiO₂ from interface 2", "HSE06": 3.63, "r²SCAN": 3.71, "PBEsol": 3.33}, {"member": "Si215 in a stack of La-doped HfO₂/SiO₂ on Si(001), 2.2 Å into the amorphous SiO₂ from interface 2", "HSE06": 3.49, "r²SCAN": 3.58, "PBEsol": 3.21}, {"member": "Si216 in a stack of Al₂O₃/SiO₂ on Si(001), 2.4 Å into the amorphous SiO₂ from interface 2", "HSE06": 3.59, "r²SCAN": 3.68, "PBEsol": 3.3}, {"member": "Si222 in a stack of Al₂O₃/SiO₂ on Si(001), 2.1 Å into the amorphous SiO₂ from interface 2", "HSE06": 3.77, "r²SCAN": 3.86, "PBEsol": 3.46}, {"member": "Si230 in a stack of Al₂O₃/SiO₂ on Si(001), 1.6 Å into the amorphous SiO₂ from interface 4", "HSE06": 2.96, "r²SCAN": 3.07, "PBEsol": 2.73}, {"member": "Si231 in a stack of HfO₂/SiO₂ on Si(110), 1.0 Å into the amorphous SiO₂ from interface 3", "HSE06": 3.13, "r²SCAN": 3.25, "PBEsol": 2.91}, {"member": "Si235 in a stack of HfO₂/SiO₂ on Si(110), 2.4 Å into the amorphous SiO₂ from interface 4", "HSE06": 3.52, "r²SCAN": 3.63, "PBEsol": 3.27}, {"member": "Si235 in a stack of La-doped HfO₂/SiO₂ on Si(001), 0.1 Å into the amorphous HfO₂ from interface 2", "HSE06": 2.63, "r²SCAN": 2.72, "PBEsol": 2.41}, {"member": "Si237 in a stack of HfO₂/nitrided SiO₂ on Si(001), 2.0 Å into the amorphous SiO₂ from interface 1", "HSE06": 4.01, "r²SCAN": 4.11, "PBEsol": 3.71}, {"member": "Si241 in a stack of La-doped HfO₂/SiO₂ on Si(001), 1.7 Å into the amorphous SiO₂ from interface 1", "HSE06": 3.7, "r²SCAN": 3.81, "PBEsol": 3.41}, {"member": "Si252 in a stack of Al₂O₃/SiO₂ on Si(001), 1.5 Å into the amorphous SiO₂ from interface 3", "HSE06": 3.74, "r²SCAN": 3.82, "PBEsol": 3.48}, {"member": "Si254 in a stack of HfO₂/SiO₂ on Si(001), 2.5 Å into the amorphous SiO₂ from interface 2", "HSE06": 3.59, "r²SCAN": 3.69, "PBEsol": 3.32}, {"member": "Si254 in a stack of Hf₀.₅Zr₀.₅O₂/SiO₂ on Si(001), 2.5 Å into the amorphous SiO₂ from interface 2", "HSE06": 3.58, "r²SCAN": 3.68, "PBEsol": 3.31}, {"member": "Si254 in a stack of ZrO₂/SiO₂ on Si(001), 2.5 Å into the amorphous SiO₂ from interface 2", "HSE06": 3.56, "r²SCAN": 3.65, "PBEsol": 3.29}, {"member": "Si257 in a stack of Al-doped HfO₂/SiO₂ on Si(001), 1.7 Å into the amorphous SiO₂ from interface 1", "HSE06": 3.55, "r²SCAN": 3.67, "PBEsol": 3.3}, {"member": "Si257 in a stack of HfO₂/SiO₂ on Si(001), 2.4 Å into the amorphous SiO₂ from interface 4", "HSE06": 3.88, "r²SCAN": 3.97, "PBEsol": 3.57}, {"member": "Si257 in a stack of Hf₀.₅Zr₀.₅O₂/SiO₂ on Si(001), 2.4 Å into the amorphous SiO₂ from interface 4", "HSE06": 3.88, "r²SCAN": 3.97, "PBEsol": 3.57}, {"member": "Si257 in a stack of ZrO₂/SiO₂ on Si(001), 2.4 Å into the amorphous SiO₂ from interface 4", "HSE06": 3.87, "r²SCAN": 3.96, "PBEsol": 3.56}, {"member": "Si263 in a stack of Al-doped HfO₂/SiO₂ on Si(001), 1.2 Å into the amorphous SiO₂ from interface 3", "HSE06": 3.93, "r²SCAN": 3.99, "PBEsol": 3.59}, {"member": "Si264 in a stack of HfO₂/SiO₂ on Si(110), 1.4 Å into the amorphous SiO₂ from interface 1", "HSE06": 2.99, "r²SCAN": 3.1, "PBEsol": 2.74}, {"member": "Si266 in a stack of Al-doped HfO₂/SiO₂ on Si(001), 2.4 Å into the amorphous SiO₂ from interface 2", "HSE06": 3.5, "r²SCAN": 3.61, "PBEsol": 3.25}, {"member": "Si270 in a stack of HfO₂/SiO₂ on Si(001) (model 2), 2.0 Å into the amorphous SiO₂ from interface 2", "note": "The disorder of so small a cell leaves a built-in field of about 0.6 V/nm in the film, in HSE06, which shifts its levels with depth.", "HSE06": 4.32, "r²SCAN": 4.4, "PBEsol": 3.99}, {"member": "Si275 in a stack of HfO₂/SiO₂ on Si(001), 1.8 Å into the amorphous SiO₂ from interface 1", "HSE06": 3.71, "r²SCAN": 3.81, "PBEsol": 3.42}, {"member": "Si275 in a stack of HfO₂/nitrided SiO₂ on Si(001), 1.6 Å into the amorphous SiO₂ from interface 4", "HSE06": 3.67, "r²SCAN": 3.77, "PBEsol": 3.38}, {"member": "Si275 in a stack of Hf₀.₅Zr₀.₅O₂/SiO₂ on Si(001), 1.8 Å into the amorphous SiO₂ from interface 1", "HSE06": 3.7, "r²SCAN": 3.79, "PBEsol": 3.41}, {"member": "Si275 in a stack of ZrO₂/SiO₂ on Si(001), 1.8 Å into the amorphous SiO₂ from interface 1", "HSE06": 3.69, "r²SCAN": 3.79, "PBEsol": 3.4}, {"member": "Si276 in a stack of HfO₂/SiO₂ on Si(001) (model 2), 1.7 Å into the amorphous SiO₂ from interface 4", "note": "The disorder of so small a cell leaves a built-in field of about 0.6 V/nm in the film, in HSE06, which shifts its levels with depth.", "HSE06": 3.44, "r²SCAN": 3.56, "PBEsol": 3.2}, {"member": "Si277 in a stack of HfO₂/SiO₂ on Si(110), 2.1 Å into the amorphous SiO₂ from interface 1", "HSE06": 3.46, "r²SCAN": 3.56, "PBEsol": 3.17}, {"member": "Si3 in a stack of SiO₂ on Si(110) (model 2), 0.4 Å into the amorphous SiO₂ from interface 2", "HSE06": 3.63, "r²SCAN": 3.75, "PBEsol": 3.34}], "agreement": {"margin": 0.1, "all methods": {"on_each_member's_sign": {"agree": 53, "disagree": 0}, "on_each_pair's_order": {"agree": 1063, "disagree": 0, "too_close_to_tell": 315}}, "r²SCAN against HSE06": {"on_each_member's_sign": {"agree": 53, "disagree": 0}, "on_each_pair's_order": {"agree": 1087, "disagree": 0, "too_close_to_tell": 291}, "mean_difference": 0.1, "mean_absolute_difference_as_percent_of_the_mean_size": 2.7, "mean_absolute_difference_in_changes_between_members_as_percent_of_their_mean_size": 4.6}, "PBEsol against HSE06": {"on_each_member's_sign": {"agree": 53, "disagree": 0}, "on_each_pair's_order": {"agree": 1071, "disagree": 0, "too_close_to_tell": 307}, "mean_difference": -0.282, "mean_absolute_difference_as_percent_of_the_mean_size": 7.8, "mean_absolute_difference_in_changes_between_members_as_percent_of_their_mean_size": 9.7}}}]}